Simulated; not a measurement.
{"formula": "LaTaN2", "space_group": "Pnma", "property": "plasma frequency and Fermi velocity", "method": {"name": "r²SCAN", "program": "The DFT code and BoltzTraP2 26.3.1", "known_error": "In our tests on 28 metals, its plasma frequencies missed the measured ones by 13% in the median and were mostly too high, most of all in the magnets Fe and FeSn, at 1.7 and 2.6 times the measured."}, "notes": ["BoltzTraP2 interpolated the bands from 2850 irreducible k-points. The sums over the Fermi surface are at 300 K, without spin–orbit coupling. The plasma frequency is Drude's, unscreened. All electrons are taken to have one mean free path λ, which isn't calculated. Correlations that make electrons heavier are left out."], "values": {"plasma_frequency_eV": 3.08, "rms_fermi_velocity_1e5_m_per_s": 4.23, "resistivity_times_mean_free_path_1e-16_ohm_m2": 23.2, "lowest_plasma_frequency_eV": 2.53, "highest_plasma_frequency_eV": 3.55, "resistivity_times_mean_free_path_along_best_axis_1e-16_ohm_m2": 19.3, "resistivity_times_mean_free_path_along_worst_axis_1e-16_ohm_m2": 29.4}, "structure": {"cell": {"a": 5.915, "b": 3.416, "c": 11.077}, "sites": [["La", "4c", 0.0785, 0.25, 0.1346], ["Ta", "4c", 0.4254, 0.25, 0.8873], ["N", "4c", 0.1691, 0.25, 0.7532], ["N", "4c", 0.2072, 0.25, 0.4834]], "relaxed_in": "r²SCAN", "starting_structure": "a calculated one from the Alexandria database"}, "ground_state": {"method": "r²SCAN", "program": "dft", "energy_above_hull_meV_per_atom": 54, "magnetic_order": "none"}, "notes_on_the_results": {"notes": ["The plasma frequency is 3.55 eV along c, 3.07 along b and 2.53 along a, with a root mean square of 3.08. On their own k-mesh, these sums have 0.28 states per eV and atom at the Fermi level.", "The resistivity times λ is 19.3 × 10⁻¹⁶ Ω m² along c, 23.0 along b and 29.4 along a, with a harmonic mean of 23.2."]}, "run_times": {"this_property": ["r²SCAN single point with band energies, 10 runs (16 atoms, 210 k-points): from 12 s (bands at 70 k-points) to 51 s (bands at 1,425 k-points) on 16 vCPUs (AMD EPYC), summing to 4.9 min.", "BoltzTraP2, band interpolation and Boltzmann transport, 5 runs (16 atoms): from 3 s (5 bands, 70 irreducible k-points) to 49 s (6 bands, 2,850 irreducible k-points) on 4 vCPUs (AMD EPYC), summing to 68 s.", "Together these used 82 vCPU-minutes."]}}